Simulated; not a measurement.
{"formula": "FrTi2Cl7", "space_group": "P2_1/m", "property": "relaxed structure and formation energy", "method": {"name": "r²SCAN+U+rVV10 (U = 1.4 eV on Ti)", "program": "dft", "known_error": "On oxides and halides with a U in our tests, it missed measured formation enthalpies by 0.03 eV per atom and volumes by 2% on average."}, "notes": ["A learned potential took the relaxation's first steps, and DFT finished it. No distortion of lower symmetry was looked for, except any that an order of spins or orbitals brings, so the crystal may be unstable against one.", "The values with spin–orbit coupling rest on a further run, with no atom moved and the spins started along c. All the others leave it out.", "The hull is built from a list of measured and predicted phases of these elements, in the same method. Most of those were relaxed by a learned potential and then loosely by DFT, which in a few left the potential's cell as it was.", "The energies of the metals with a U, and of O₂, F₂ and Cl₂, each have a shift that is fitted to measured formation enthalpies.", "A label such as Cl1 counts that element's sites, in the structure's order.", "The formation energy is relative to bcc Fr (a calculated form, as the solid has never been made), Ti's fitted energy and Cl₂'s fitted energy.", "Nearly all the compounds of Fr from which the hull is built are copies of like elements' compounds, so a missing competing phase is likelier than usual.", "Francium has no stable isotope, so this crystal is radioactive.", "In our tests on five chlorides and bromides, the gap in r²SCAN with a U was up to 1.5 eV too narrow.", "r²SCAN+U+rVV10 can choose the wrong magnetic order, or give one to a crystal that really has none.", "A U can give moments to a compound with one d electron that really has none, as it does the metal SrVO₃, and VO₂, whose ions really pair."], "caution": "Some of these results are doubtful; see the notes after them.", "values": {"formation_energy_eV_per_atom": -2.021, "energy_above_hull_meV_per_atom": 7, "band_gap_eV": 1.92, "gap_is_direct": true, "least_direct_gap_eV": 1.92, "density_g_per_cm3": 3.48, "volume_Å3_per_atom": 27.03, "magnetic_order": "antiferromagnetic", "kind_of_order_is_decided_in_this_method": true, "net_moment_μB_per_formula_unit": 0.0, "formation_energy_with_spin_orbit_eV_per_atom": -2.021, "band_gap_with_spin_orbit_eV": 1.91, "dimensions_of_bonding": 3, "is_polar": false, "nearest_neighbours_Å": {"Ti–Cl": 2.27, "Fr–Cl": 3.59}, "neighbours": {"Fr": "12 Cl at 3.59 to 3.76 Å [FrCl₁₂ anticuboctahedron]", "Ti": "6 Cl at 2.27 to 2.52 Å [TiCl₆ octahedron, uneven bonds, angles 80 to 98°]", "Cl1, Cl2 and Cl3": "2 Ti at 2.48 to 2.52 Å (81 to 83° apart) and 2 Fr at 3.66 to 3.76 Å", "Cl4": "1 Ti at 2.27 Å and 2 Fr at 3.59 and 3.68 Å", "Cl5": "2 Ti at 2.44 and 2.45 Å (92° apart) and 1 Fr at 3.73 Å"}, "shortest_distances_of_other_pairs_Å": {"Ti–Ti": 3.28}, "lowest_mixture_of_other_formulas": [{"formula": "TiCl3", "space_group": "P-1", "share_of_atoms": 0.533, "formation_energy_eV_per_atom": -1.898, "structure_is_from": "the Materials Project"}, {"formula": "Fr3Ti2Cl9", "space_group": "Cmc2_1", "share_of_atoms": 0.467, "formation_energy_eV_per_atom": -2.137, "structure_is_by_analogy": true}], "energy_above_that_mixture_meV_per_atom": -12}, "structure": {"cell": {"a": 6.306, "b": 11.75, "c": 7.297, "beta": 91.09}, "sites": [["Fr", "2e", 0.0584, 0.25, 0.3617], ["Ti", "4f", 0.4066, 0.1105, 0.8556], ["Cl", "2e", 0.1092, 0.25, 0.8635], ["Cl", "2e", 0.5643, 0.25, 0.6416], ["Cl", "2e", 0.5532, 0.25, 0.088], ["Cl", "4f", 0.2549, 0.0048, 0.6282], ["Cl", "4f", 0.2654, 0.5011, 0.1096]], "relaxed_in": "r²SCAN+U+rVV10 (U = 1.4 eV on Ti)", "before_relaxation": {"source": "a guess, made by putting other elements into another crystal's structure, with its cell estimated from like compounds, by learned potentials and a fit to DFT's volumes", "space_group": "P2_1/m", "cell": {"a": 6.55, "b": 11.296, "c": 7.378, "beta": 93.04}, "sites": [["Fr", "2e", 0.0781, 0.25, 0.3865], ["Ti", "4f", 0.4214, 0.1003, 0.8883], ["Cl", "2e", 0.1355, 0.25, 0.8911], ["Cl", "2e", 0.5538, 0.25, 0.6709], ["Cl", "2e", 0.5699, 0.25, 0.1101], ["Cl", "4f", 0.2578, 0, 0.6551], ["Cl", "4f", 0.2595, 0.502, 0.1234]]}}, "notes_on_the_results": {"notes": ["Through its 6 Cl, Ti shares a face with 1 Ti, and an edge with 1 Ti. That count leaves out Fr.", "The crystal lies 7 meV per atom above another structure of this formula, one built by analogy with a form of CsTi₂Cl₇, in space group P2/c. That structure has a formation energy of −2.029 eV per atom and 26.5 Å³ per atom, and is listed with 20 atoms in its primitive cell. On its own mesh of k-points, that structure's gap is 1.8 eV in r²SCAN+U+rVV10 (a full calculation may find another magnetic order, and a gap that differs by about 1 eV).", "Occupations of the d shells' natural orbitals, out of 1 for each spin, with U = 1.4 eV on Ti: Ti, majority 0.98, 0.29, 0.21, 0.13, 0.12 and minority 0.24, 0.20, 0.10 × 2, 0.06.", "The electrons with a U may settle in several states, and this is the lowest that a search found in this cell.", "The band gap is direct, at Γ. The valence bands are as high at the zone-boundary point k = (0, 0, 0.5), to within 0.01 eV. The conduction bands are as low at the zone-boundary point k = (0.5, 0.5, 0), to within 0.01 eV. Here k is in the reciprocal axes of the conventional cell."]}, "run_times": {"relaxation_and_ground_state": ["The learned potential PET-MAD, first guess at the structure, which DFT may not use (20 atoms): 11 s on 4 vCPUs (Intel Xeon).", "r²SCAN+U+rVV10 single point, 26 runs (spin-polarised): from 31 s (40 atoms, 8 k-points, light settings) to 2.5 min (20 atoms, 18 k-points) on 16 vCPUs, summing to 26 min.", "r²SCAN+U+rVV10 single point, 3 runs (20 atoms, light settings): from 98 s (12 k-points, spin-polarised) to 2.2 min (16 k-points) on 4 vCPUs (Intel Xeon), summing to 5.5 min.", "r²SCAN+U+rVV10 search for the lowest filling of the orbitals, 3 runs (20 atoms, 6 k-points, spin-polarised, light settings): 1.8 to 21 min each on 4 vCPUs (Intel Xeon), summing to 35 min.", "r²SCAN+U+rVV10 relaxation, with its SCF unconverged (20 atoms, 16 k-points, spin-polarised, 1 step): 7.8 min on 16 vCPUs (Intel Xeon).", "r²SCAN+U+rVV10 relaxation, 6 runs (20 atoms, spin-polarised): from 2.7 min (16 k-points, 5 steps) to 19 min (16 k-points, 13 steps) on 16 vCPUs, summing to 64 min.", "r²SCAN+U+rVV10 single point with band energies, 3 runs (20 atoms, spin-polarised): from 94 s (12 k-points, bands at 12 k-points) to 3.7 min (72 k-points, bands at 76 k-points) on 16 vCPUs (Intel Xeon), summing to 8.2 min.", "r²SCAN+U+rVV10+SOC single point with band energies (20 atoms, 12 k-points, bands at 12 k-points): 6.5 min on 16 vCPUs (Intel Xeon).", "Together these used 33 vCPU-hours."]}}